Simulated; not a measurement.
{"formula": "Cs2CuCl4", "space_group": "Pnma", "property": "the elastic constants, and the bulk, shear and Young's moduli", "method": {"name": "small strains, starting from the crystal as relaxed in r²SCAN", "program": "our DFT code", "run_in": "r²SCAN", "as_run": ["Our DFT code strained the relaxed crystal, in r²SCAN."], "in_general": "The cell is strained slightly along each independent direction, its atoms are relaxed, and the elastic constants are read from the stresses, in the ground state's own method and magnetic order. The moduli are Hill's means for a dense polycrystal at 0 K. They say how a perfect crystal gives at first, and nothing of when it yields or breaks. Our DFT code, VASP or ABINIT gives the forces and stresses, and our own scripts fit the constants to them. Outside our DFT code they also relax the atoms, and they correct VASP's stress for its cutoff."}, "notes": ["Our DFT code strained the relaxed crystal, in r²SCAN."], "caution": "Some of these results are doubtful; see the notes after them.", "structure": {"cell": {"a": 9.832, "b": 7.632, "c": 12.358}, "sites": [["Cs", "4c", 0.0096, 0.25, 0.1724], ["Cs", "4c", 0.1328, 0.25, 0.6038], ["Cu", "4c", 0.2311, 0.25, 0.9177], ["Cl", "4c", 0.0068, 0.25, 0.8781], ["Cl", "4c", 0.3471, 0.25, 0.0749], ["Cl", "8d", 0.2096, 0.0145, 0.358]], "relaxed_in": "r²SCAN", "starting_structure": "a measured one from the Crystallography Open Database"}, "values": {"bulk_modulus_in_GPa": 14, "shear_modulus_in_GPa": 5, "Young's_modulus_in_GPa": 13}, "notes_on_the_results": {"notes": ["Elastic constants in GPa (atoms relaxed under strains of about 1%, x along a and y in the plane of a and b): C₁₁ = 23.3, C₁₂ = 6.9, C₁₃ = 10.9, C₂₂ = 24.2, C₂₃ = 8.5, C₃₃ = 24.2, C₄₄ = 1.8, C₅₅ = 6.2, C₆₆ = 4.1.", "A polycrystal, by Hill's mean: bulk modulus 13.8 GPa, shear modulus 4.7 GPa, Young's modulus 12.7 GPa, Poisson's ratio 0.35. The crystal is so anisotropic that the mean is only a rough guide, since Reuss's and Voigt's bounds put the shear modulus between 4.0 and 5.4 GPa."]}, "run_times": {"this_calculation": ["Our DFT code, r²SCAN relaxation in a fixed cell for the elastic constants, 7 runs (28 atoms, 72 k-points, spin-polarised): from 1.7 min (2 steps) to 7.0 min (5 steps) on 16 vCPUs, summing to 30 min.", "Our DFT code, r²SCAN single point for the elastic constants (28 atoms, 72 k-points, spin-polarised): 25 s on 16 vCPUs (AMD EPYC).", "Together these used 8.1 vCPU-hours."]}}